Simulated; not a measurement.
{"formula": "Rh5Ga2P", "space_group": "Pbam", "property": "electric field gradients and quadrupole couplings", "method": {"name": "r²SCAN", "program": "dft", "known_error": "In our tests on 74 crystals, 83 quadrupole couplings of various elements lay typically 10% from the measured ones, and within 25% four times in five, though small ones can be far off."}, "notes": ["The gradients are for atoms at rest. Vzz is the tensor's principal value of largest size. A coupling is the size of eQVzz/h, for the isotope's tabulated quadrupole moment Q (Stone, IAEA, INDC(NDS)-0833, 2021). A site's number counts its element's sites in the structure's order."], "caution": "Some of these results are doubtful; see the notes after them.", "values": {"sites": {"Rh1": {"Vzz_1e21_V_per_m2": 3.73, "asymmetry": 0.33}, "Rh2": {"Vzz_1e21_V_per_m2": 3.46, "asymmetry": 0.24}, "Rh3": {"Vzz_1e21_V_per_m2": -3.2, "asymmetry": 0.76}, "Ga": {"Vzz_1e21_V_per_m2": 6.64, "asymmetry": 0.12, "Vzz_axis": "at 56° to its shortest bond (to Rh)", "isotope": "69Ga", "quadrupole_coupling_size_MHz": 27.5, "highest_NQR_line_MHz": 13.8}, "P": {"Vzz_1e21_V_per_m2": 4.66, "asymmetry": 0.31}}}, "structure": {"cell": {"a": 5.507, "b": 10.024, "c": 3.926}, "sites": [["Rh", "2a", 0, 0, 0], ["Rh", "4g", 0.1317, 0.2826, 0], ["Rh", "4h", 0.166, 0.598, 0.5], ["Ga", "4h", 0.1054, 0.8476, 0.5], ["P", "2c", 0, 0.5, 0]], "relaxed_in": "r²SCAN", "starting_structure": "a calculated one from the Open Quantum Materials Database"}, "ground_state": {"method": "r²SCAN", "program": "dft", "energy_above_hull_meV_per_atom": 28, "magnetic_order": "none"}, "notes_on_the_results": {"notes": ["Among the atoms of Ga, Vzz lies along 2 different directions.", "By Löwdin's projections, Ga's p orbital along the axis of Vzz holds 0.67 electrons, and the two across it 0.77 each on average. These counts move charge from anions to cations, so they compare only between sites with like neighbours, and to about 0.03 electron. In our tests an imbalance of under 0.2 electron followed the gradient poorly.", "At Rh1, Rh2, Rh3 and P, a coarser mesh of k-points may change the gradient by up to a quarter, or by 0.04 × 10²¹ V/m² where it is small."]}, "run_times": {"this_property": ["r²SCAN single point with electric field gradients, 2 runs (16 atoms): 10 s (420 k-points) and 23 s (900 k-points) on 16 vCPUs (AMD EPYC).", "r²SCAN single point (16 atoms, 420 k-points): 23 s on 16 vCPUs (AMD EPYC).", "Together these used 15 vCPU-minutes."]}}